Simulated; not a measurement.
{"series": "Ions by the loss of X from SnI3X, in the gas", "what_changes": "the ligand X", "about": "These values are gathered from the members' own records, and the series may have further members that aren't given here. A pair of members is compared in the methods that have both. The methods disagree on it if two put it in opposite orders, each by more than any stated margin, and it's otherwise too close to tell if one is within that margin. Signs are counted likewise. A percentage is null where the mean size is within the margin. Agreement between methods doesn't show that they're right.", "quantities": [{"quantity": "the threshold at 0 K of dissociative attachment, with the electron on what is lost, in eV", "methods_and_checks": ["A threshold is the least energy that an electron has to bring for the parts at rest, with no barrier or resonance calculated, and a negative one means that the step gives out energy. Single points in PySCF, in a triple-zeta basis with diffuse functions (quadruple zeta for CCSD(T)), on ωB97X-D3(BJ) structures, with a shared spin–orbit shift and, unless the value is vertical, zero-point energy. A member may never have been made. Each ion has the lowest form that any start reached. Other isomers weren't searched for, and may lie lower. Thresholds of attachment aren't checked against measurements."], "members": [{"member": "e⁻ + SnHI3 → SnI3 + H⁻ (X = H)", "ωB97M-V": 1.93, "PBE0-D3(BJ)": 1.93, "r²SCAN-D4": 1.82, "B2GP-PLYP-D3(BJ)": 2.03, "CCSD(T)": 1.98}, {"member": "e⁻ + SnMeI3 → SnI3 + CH3⁻ (X = Me)", "ωB97M-V": 2.6, "PBE0-D3(BJ)": 2.59, "r²SCAN-D4": 2.44, "B2GP-PLYP-D3(BJ)": 2.59, "CCSD(T)": 2.59}, {"member": "e⁻ + SnFI3 → SnI3 + F⁻ (X = F)", "ωB97M-V": 1.14, "PBE0-D3(BJ)": 1.05, "r²SCAN-D4": 1.1, "B2GP-PLYP-D3(BJ)": 1.02, "CCSD(T)": 1.19}, {"member": "e⁻ + SnClI3 → SnI3 + Cl⁻ (X = Cl)", "ωB97M-V": -0.17, "PBE0-D3(BJ)": -0.2, "r²SCAN-D4": -0.28, "B2GP-PLYP-D3(BJ)": -0.19, "CCSD(T)": -0.12}, {"member": "e⁻ + SnBrI3 → SnI3 + Br⁻ (X = Br)", "ωB97M-V": -0.42, "PBE0-D3(BJ)": -0.43, "r²SCAN-D4": -0.53, "B2GP-PLYP-D3(BJ)": -0.39, "CCSD(T)": -0.39}, {"member": "e⁻ + SnI4 → SnI3 + I⁻ (X = I)", "ωB97M-V": -0.72, "PBE0-D3(BJ)": -0.71, "r²SCAN-D4": -0.85, "B2GP-PLYP-D3(BJ)": -0.62, "CCSD(T)": -0.69}], "agreement": {"margin": 0.05, "all methods": {"on_each_member's_sign": {"agree": 6, "disagree": 0}, "on_each_pair's_order": {"agree": 15, "disagree": 0}}, "PBE0-D3(BJ) against ωB97M-V": {"on_each_member's_sign": {"agree": 6, "disagree": 0}, "on_each_pair's_order": {"agree": 15, "disagree": 0}, "mean_difference": -0.0217, "mean_absolute_difference_as_percent_of_the_mean_size": 2.1, "mean_absolute_difference_in_changes_between_members_as_percent_of_their_mean_size": 2.4}, "r²SCAN-D4 against ωB97M-V": {"on_each_member's_sign": {"agree": 6, "disagree": 0}, "on_each_pair's_order": {"agree": 15, "disagree": 0}, "mean_difference": -0.11, "mean_absolute_difference_as_percent_of_the_mean_size": 9.5, "mean_absolute_difference_in_changes_between_members_as_percent_of_their_mean_size": 2.6}, "B2GP-PLYP-D3(BJ) against ωB97M-V": {"on_each_member's_sign": {"agree": 6, "disagree": 0}, "on_each_pair's_order": {"agree": 15, "disagree": 0}, "mean_difference": 0.0133, "mean_absolute_difference_as_percent_of_the_mean_size": 5.4, "mean_absolute_difference_in_changes_between_members_as_percent_of_their_mean_size": 6.0}, "CCSD(T) against ωB97M-V": {"on_each_member's_sign": {"agree": 6, "disagree": 0}, "on_each_pair's_order": {"agree": 15, "disagree": 0}, "mean_difference": 0.0333, "mean_absolute_difference_as_percent_of_the_mean_size": 3.2, "mean_absolute_difference_in_changes_between_members_as_percent_of_their_mean_size": 1.5}}}, {"quantity": "the threshold at 0 K of dissociative ionisation, in eV", "methods_and_checks": ["A threshold is the least energy that an electron has to bring for the parts at rest, with no barrier or resonance calculated, and a negative one means that the step gives out energy. Single points in PySCF, in a triple-zeta basis with diffuse functions (quadruple zeta for CCSD(T)), on ωB97X-D3(BJ) structures, with a shared spin–orbit shift and, unless the value is vertical, zero-point energy. A member may never have been made. Each ion has the lowest form that any start reached. Other isomers weren't searched for, and may lie lower. The check that follows covers only the members that are marked as within it. On 16 measured thresholds of dissociative ionisation (of halomethanes, three hydrides and three carbonyls), ωB97M-V is off by a mean of 0.25 eV (2.1%), which passes the limit of 3% that was set beforehand, as do its trends."], "members": [{"member": "e⁻ + SnHI3 → SnI3⁺ + H + 2 e⁻ (X = H)", "ωB97M-V": 10.43, "PBE0-D3(BJ)": 10.23, "r²SCAN-D4": 10.27, "B2GP-PLYP-D3(BJ)": 10.18, "CCSD(T)": 10.34}, {"member": "e⁻ + SnMeI3 → SnI3⁺ + CH3 + 2 e⁻ (X = Me)", "ωB97M-V": 10.39, "PBE0-D3(BJ)": 10.23, "r²SCAN-D4": 10.08, "B2GP-PLYP-D3(BJ)": 10.19, "CCSD(T)": 10.29}, {"member": "e⁻ + SnFI3 → SnI3⁺ + F + 2 e⁻ (X = F)", "ωB97M-V": 12.21, "PBE0-D3(BJ)": 11.98, "r²SCAN-D4": 12.16, "B2GP-PLYP-D3(BJ)": 12.02, "CCSD(T)": 12.18}, {"member": "e⁻ + SnClI3 → SnI3⁺ + Cl + 2 e⁻ (X = Cl)", "ωB97M-V": 11.15, "PBE0-D3(BJ)": 11.03, "r²SCAN-D4": 11.07, "B2GP-PLYP-D3(BJ)": 10.96, "CCSD(T)": 11.04}, {"member": "e⁻ + SnBrI3 → SnI3⁺ + Br + 2 e⁻ (X = Br)", "ωB97M-V": 10.55, "PBE0-D3(BJ)": 10.54, "r²SCAN-D4": 10.57, "B2GP-PLYP-D3(BJ)": 10.48, "CCSD(T)": 10.51}, {"member": "e⁻ + SnI4 → SnI3⁺ + I + 2 e⁻ (X = I)", "ωB97M-V": 9.94, "PBE0-D3(BJ)": 9.97, "r²SCAN-D4": 9.93, "B2GP-PLYP-D3(BJ)": 9.93, "CCSD(T)": 9.88}], "agreement": {"margin": 0.05, "all methods": {"on_each_member's_sign": {"agree": 6, "disagree": 0}, "on_each_pair's_order": {"agree": 14, "disagree": 0, "too_close_to_tell": 1}}, "PBE0-D3(BJ) against ωB97M-V": {"on_each_member's_sign": {"agree": 6, "disagree": 0}, "on_each_pair's_order": {"agree": 14, "disagree": 0, "too_close_to_tell": 1}, "mean_difference": -0.115, "mean_absolute_difference_as_percent_of_the_mean_size": 1.2, "mean_absolute_difference_in_changes_between_members_as_percent_of_their_mean_size": 13.9}, "r²SCAN-D4 against ωB97M-V": {"on_each_member's_sign": {"agree": 6, "disagree": 0}, "on_each_pair's_order": {"agree": 14, "disagree": 0, "too_close_to_tell": 1}, "mean_difference": -0.0983, "mean_absolute_difference_as_percent_of_the_mean_size": 1.0, "mean_absolute_difference_in_changes_between_members_as_percent_of_their_mean_size": 15.5}, "B2GP-PLYP-D3(BJ) against ωB97M-V": {"on_each_member's_sign": {"agree": 6, "disagree": 0}, "on_each_pair's_order": {"agree": 14, "disagree": 0, "too_close_to_tell": 1}, "mean_difference": -0.152, "mean_absolute_difference_as_percent_of_the_mean_size": 1.4, "mean_absolute_difference_in_changes_between_members_as_percent_of_their_mean_size": 11.6}, "CCSD(T) against ωB97M-V": {"on_each_member's_sign": {"agree": 6, "disagree": 0}, "on_each_pair's_order": {"agree": 14, "disagree": 0, "too_close_to_tell": 1}, "mean_difference": -0.0717, "mean_absolute_difference_as_percent_of_the_mean_size": 0.7, "mean_absolute_difference_in_changes_between_members_as_percent_of_their_mean_size": 4.4}}}, {"quantity": "the threshold at 0 K of dissociative attachment, with the electron on what remains, in eV", "methods_and_checks": ["A threshold is the least energy that an electron has to bring for the parts at rest, with no barrier or resonance calculated, and a negative one means that the step gives out energy. Single points in PySCF, in a triple-zeta basis with diffuse functions (quadruple zeta for CCSD(T)), on ωB97X-D3(BJ) structures, with a shared spin–orbit shift and, unless the value is vertical, zero-point energy. A member may never have been made. Each ion has the lowest form that any start reached. Other isomers weren't searched for, and may lie lower. Thresholds of attachment aren't checked against measurements."], "members": [{"member": "e⁻ + SnHI3 → SnI3⁻ + H (X = H)", "ωB97M-V": -1.22, "PBE0-D3(BJ)": -1.28, "r²SCAN-D4": -1.27, "B2GP-PLYP-D3(BJ)": -1.34, "CCSD(T)": -1.21}, {"member": "e⁻ + SnMeI3 → SnI3⁻ + CH3 (X = Me)", "ωB97M-V": -1.26, "PBE0-D3(BJ)": -1.29, "r²SCAN-D4": -1.46, "B2GP-PLYP-D3(BJ)": -1.33, "CCSD(T)": -1.26}, {"member": "e⁻ + SnFI3 → SnI3⁻ + F (X = F)", "ωB97M-V": 0.56, "PBE0-D3(BJ)": 0.47, "r²SCAN-D4": 0.62, "B2GP-PLYP-D3(BJ)": 0.5, "CCSD(T)": 0.63}, {"member": "e⁻ + SnClI3 → SnI3⁻ + Cl (X = Cl)", "ωB97M-V": -0.5, "PBE0-D3(BJ)": -0.48, "r²SCAN-D4": -0.47, "B2GP-PLYP-D3(BJ)": -0.55, "CCSD(T)": -0.51}, {"member": "e⁻ + SnBrI3 → SnI3⁻ + Br (X = Br)", "ωB97M-V": -1.1, "PBE0-D3(BJ)": -0.97, "r²SCAN-D4": -0.97, "B2GP-PLYP-D3(BJ)": -1.03, "CCSD(T)": -1.04}, {"member": "e⁻ + SnI4 → SnI3⁻ + I (X = I)", "ωB97M-V": -1.71, "PBE0-D3(BJ)": -1.54, "r²SCAN-D4": -1.61, "B2GP-PLYP-D3(BJ)": -1.58, "CCSD(T)": -1.67}], "agreement": {"margin": 0.05, "all methods": {"on_each_member's_sign": {"agree": 6, "disagree": 0}, "on_each_pair's_order": {"agree": 14, "disagree": 0, "too_close_to_tell": 1}}, "PBE0-D3(BJ) against ωB97M-V": {"on_each_member's_sign": {"agree": 6, "disagree": 0}, "on_each_pair's_order": {"agree": 14, "disagree": 0, "too_close_to_tell": 1}, "mean_difference": 0.0233, "mean_absolute_difference_as_percent_of_the_mean_size": 7.9, "mean_absolute_difference_in_changes_between_members_as_percent_of_their_mean_size": 14.0}, "r²SCAN-D4 against ωB97M-V": {"on_each_member's_sign": {"agree": 6, "disagree": 0}, "on_each_pair's_order": {"agree": 14, "disagree": 0, "too_close_to_tell": 1}, "mean_difference": 0.0117, "mean_absolute_difference_as_percent_of_the_mean_size": 9.0, "mean_absolute_difference_in_changes_between_members_as_percent_of_their_mean_size": 15.5}, "B2GP-PLYP-D3(BJ) against ωB97M-V": {"on_each_member's_sign": {"agree": 6, "disagree": 0}, "on_each_pair's_order": {"agree": 14, "disagree": 0, "too_close_to_tell": 1}, "mean_difference": -0.0167, "mean_absolute_difference_as_percent_of_the_mean_size": 7.9, "mean_absolute_difference_in_changes_between_members_as_percent_of_their_mean_size": 12.2}, "CCSD(T) against ωB97M-V": {"on_each_member's_sign": {"agree": 6, "disagree": 0}, "on_each_pair's_order": {"agree": 14, "disagree": 0, "too_close_to_tell": 1}, "mean_difference": 0.0283, "mean_absolute_difference_as_percent_of_the_mean_size": 3.0, "mean_absolute_difference_in_changes_between_members_as_percent_of_their_mean_size": 4.4}}}]}